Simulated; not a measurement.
{"formula": "Cu2HfTe3", "space_group": "P2_1/m", "property": "Bader charges", "method": {"name": "r²SCAN+rVV10, with Bader's analysis of the density", "program": "our DFT code", "known_error": "In our tests on over 100 crystals, our DFT code's and VASP's mean charges of an element differed by 0.01 e in the median, and by about 0.3 e at most, in perchlorates, where our DFT code's match a calculation with all the electrons."}, "notes": ["Sites are numbered by element in the order of the structure's list, and are given only where an element's atoms differ by 0.05 e or more.", "A Bader charge is not an oxidation state: in a salt it's usually smaller, and in an alloy it also counts how the atoms share the space.", "Our own script averages the atoms' charges, and gives any maximum of the density on a bond between two like atoms of a non-metal or metalloid to those atoms.", "The values leave out spin–orbit coupling.", "The remaining notes are on the crystal's structure and ground state.", "r²SCAN+rVV10 puts Cu's and Ag's filled d levels too high, so such a compound's gap is typically 0.6 to 1.1 eV too narrow, and can close."], "caution": "The crystal's structure or ground state is in some doubt; see the notes after the results.", "values": {"mean_charges_e": {"Cu": 0.03, "Hf": 1.74, "Te": -0.6}, "charges_of_unlike_sites_e": {"Cu1": -0.03, "Cu2": 0.09, "Te1": -0.55, "Te2": -0.59, "Te3": -0.66}, "mean_basin_volumes_Å3": {"Cu": 14.3, "Hf": 14.6, "Te": 37.0}}, "structure": {"cell": {"a": 7.625, "b": 3.962, "c": 10.569, "beta": 105.32}, "sites": [["Cu", "2e", 0.0422, 0.25, 0.4316], ["Cu", "2e", 0.5823, 0.25, 0.0865], ["Hf", "2e", 0.2322, 0.25, 0.7061], ["Te", "2e", 0.5893, 0.25, 0.8372], ["Te", "2e", 0.7238, 0.25, 0.4936], ["Te", "2e", 0.9391, 0.25, 0.1727]], "relaxed_in": "r²SCAN+rVV10", "starting_structure": "a calculated one from the Alexandria database"}, "ground_state": {"method": "r²SCAN+rVV10", "program": "our DFT code", "energy_above_hull_meV_per_atom": 19, "magnetic_order": "none"}, "notes_on_the_results": {"notes": ["The remaining notes are on the crystal's structure and ground state.", "The crystal lies 19 meV per atom above another structure of this formula, a measured one (COD 1540222) in space group C2/m."]}, "run_times": {"this_property": ["Our DFT code, r²SCAN+rVV10 single point with Bader charges (12 atoms, 320 k-points): 55 s on 16 vCPUs (Intel Xeon)."]}}